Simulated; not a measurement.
{"formula": "ZnScInSe3", "space_group": "P2_1/m", "property": "band gap", "method": {"name": "HSE06, without phonons or spin–orbit coupling, but for the values that name the coupling", "program": "dft", "known_error": "In our tests on 150 semiconductors to which it gave 1 to 4 eV, HSE06 missed the measured gap by 0.3 eV on average, and was up to about 1 eV too narrow in ionic ones."}, "notes": ["HSE06's band edges were sought on its k-mesh, at points where the ground state's bands lie at or near their edges, and where its own levels pointed to a narrower gap. So a place that symmetry doesn't fix is usually taken from those bands, and is only rough.", "Coordinates of k are in the reciprocal axes of the conventional cell."], "structure": {"cell": {"a": 7.894, "b": 3.909, "c": 10.412, "beta": 110.56}, "sites": [["Zn", "2e", 0.0724, 0.25, 0.1125], ["Sc", "2e", 0.6897, 0.25, 0.639], ["In", "2e", 0.2856, 0.25, 0.7892], ["Se", "2e", 0.0653, 0.25, 0.3425], ["Se", "2e", 0.5554, 0.25, 0.3678], ["Se", "2e", 0.7619, 0.25, 0.9283]], "relaxed_in": "r²SCAN+rVV10", "starting_structure": "a calculated one from the Open Quantum Materials Database"}, "values": {"band_gap_eV": 1.41, "gap_type": "indirect", "valence_top_at": "near k = (0.42, 0, −0.25)", "conduction_bottom_at": "near k = (0, 0.47, 0)", "least_direct_gap_eV": 1.91, "least_direct_gap_at": "zone-boundary point k = (0, 0, 0.5)", "band_gap_with_spin_orbit_eV": 1.39}, "ground_state": {"method": "r²SCAN+rVV10", "program": "dft", "energy_above_hull_meV_per_atom": 85, "band_gap_eV": 1.01, "magnetic_order": "none"}, "notes_on_the_results": {"notes": ["The gap with spin–orbit coupling is HSE06's, less the 0.02 eV that the coupling takes from the gap in r²SCAN on this structure."]}, "run_times": {"this_property": ["HSE06 single point with band energies (12 atoms, 48 k-points, bands at 6 k-points): 89 s on 16 vCPUs (Intel Xeon).", "r²SCAN single point, 2 runs (12 atoms): 14 s (36 k-points) and 41 s (140 k-points) on 4 vCPUs (Intel Xeon).", "r²SCAN single point with band energies, 2 runs (12 atoms, 36 k-points): 6 s (bands at 53 k-points) and 20 s (bands at 90 k-points) on 16 vCPUs.", "r²SCAN single point with band energies (12 atoms, 36 k-points, bands at 34 k-points): 20 s on 4 vCPUs (Intel Xeon).", "r²SCAN+SOC single point with band energies (12 atoms, 36 k-points, with a search for the band edges over many further k-points): 10 s on 16 vCPUs (AMD EPYC).", "Together these used 38 vCPU-minutes.", "Of these, the runs added for a study of the band edges with spin–orbit coupling (methods run: r²SCAN, r²SCAN+SOC) used 15 vCPU-minutes.", "A calculation may also rest on runs that weren't added for it."]}}